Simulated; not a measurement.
{"material": "amorphous SiO₂/largely crystalline HfO₂ with an oxide layer of 75% Pr and 25% Sr", "family": "dipole layers between amorphous silica and largely crystalline hafnia", "design": {"dopant": "Sr", "codopant": "Pr", "share": 75}, "added_cations_1e14_per_cm2": {"Pr": 5.44, "Sr": 1.81}, "method": "Learned potentials made this structure. NEP89 quenched the two films, and PET-MAD relaxed them, and then, with every mass set to 25 u, melted the middle of the stack at 5000 K, held it at 3200 K for 4.5 ps, cooled it to 1400 K in 9 ps and then to 100 K, and relaxed it. r²SCAN in our DFT code at 500 eV (PAW, Γ point, dipole correction) then relaxed it for up to 12 steps, towards 0.12 eV/Å. Atoms tagged 0 stayed where the potentials put them, and those tagged 2 moved as one body. The undoped stacks' and crystalline oxides' values were calculated beforehand in our DFT code, with the same PAW files. A threshold shift is the vacuum step of a blank, which is the same stack with a layer of HfO₂, less this stack's. The learned potential is poor for open 4f shells, so it melted La in place of Pr, and only the DFT relaxation tells the two apart. There Pr is trivalent, with its 4f electrons held in the core, so their levels are left out of the gap.", "check_against_measurements": "This method missed its check: for six elements, differences between mean shifts were 0.32 V off, where 0.25 was allowed and predicting no change gives 0.44. That supports a large change's direction, and not its size. The other quantities are unchecked. No measured shift was compared for Pr. Measured with Sr alone, in other stacks: the most negative of five caps of unknown dose (Kirsch et al., Applied Physics Letters, 2008), whose shifts were 0.25 to 0.6 V in size (Sivasubramani et al., VLSI Symposium 2007).", "limits": "There is no silicon channel, gate metal or fixed charge, and the layer was put at the interface by hand. The potentials have no explicit long-range electrostatics. PET-MAD's energies favour large dipoles more than r²SCAN's do, so it probably exaggerates differences between layers. The slab's free faces can set its gap. The melt's height is fixed by an assumed volume for each oxide, which the added thickness mostly repeats.", "note": "This is one small glass. Its step scatters from glass to glass by 0.6 to 1.2 V, depending on the layer, so only the mean of many is a prediction. A state's shares are as our DFT code divides it among the atoms, and another division would give other shares.", "caution": "Some of these results are doubtful; see the notes after them.", "zero_of_the_shifts": "The blank only adds HfO₂ to HfO₂, which should shift nothing, yet its vacuum step lies 0.26 ± 0.05 V from that of the stack with no layer, for an unknown cause. So the zero of these shifts is unsure by about that much, and those from the blank were mostly more negative than the measured ones.", "threshold_shift_of_all_cells_V": {"mean": -0.801, "standard_error": 0.067, "cells": 128, "mean_from_the_stack_with_no_layer": -0.536}, "r2SCAN": {"vacuum_step_hafnia_less_silica_eV": -1.265, "slab_gap_eV": 4.072, "highest_filled_state_shares": {"O": 0.94, "Si": 0.03, "Hf": 0.0, "Sr": 0.0, "Pr": 0.03}, "lowest_empty_state_shares": {"O": 0.41, "Si": 0.0, "Hf": 0.58, "Sr": 0.0, "Pr": 0.02}, "threshold_shift_V": -0.565, "largest_force_left_eV_per_angstrom": 1.589, "dopants": {"Pr": {"effective_coordination_number": 5.36, "oxygen_bond_angstrom": 2.392, "share_of_its_oxygens_on_Si": 0.5, "share_of_its_oxygens_on_Hf": 0.54}, "Sr": {"effective_coordination_number": 6.23, "oxygen_bond_angstrom": 2.592, "share_of_its_oxygens_on_Si": 0.67, "share_of_its_oxygens_on_Hf": 0.42}}, "Si_O_Si_bridges": 40, "oxygens_on_one_Si": 16, "O_O_bonds": 0}, "structure_from_the_learned_potentials": {"cell_angstrom": [10.5, 10.5, 29.0], "elements": "O O Si O O Si O O O O Si Si O Si O O Si Si Si O Si O O O Si Si O O O O Si Si O O O O Si O O O O O Si O Si Si O Si O O O O Si O O O O O O O O Si O Si Si Si O O Si O O O O O Hf O O O O O O Hf Hf Hf Hf O Hf Hf O O O O O O O Hf O Hf O O O O O O Hf O Hf Hf O O Hf O Hf O O O O O Hf Hf Hf O O Hf O O O Hf O O O Hf Hf O O Hf O O O O Hf Hf O O Sr O O O Pr O O Pr O O O Pr O O Pr O Pr Pr Sr", "tags": "1001110011011110011100101001010001101000000101000011000101100111111101012112212121111221111122222121122112221122212211111111222211122122121122221111111111111111111", "positions_angstrom": [[1.83, 4.386, 9.292], [4.109, 6.675, 7.187], [1.584, 4.051, 7.711], [7.577, 4.646, 13.64], [7.085, 5.188, 10.997], [2.017, 3.296, 10.467], [2.352, 7.379, 5.434], [8.678, 5.124, 7.328], [4.932, 0.653, 9.911], [8.864, 3.495, 9.422], [1.629, 8.667, 6.155], [8.154, 4.741, 12.141], [1.49, 5.614, 13.416], [1.448, 8.845, 9.352], [4.606, 6.711, 14.203], [1.655, 8.47, 7.781], [7.398, 9.168, 8.244], [2.244, 4.138, 13.382], [8.16, 0.114, 10.903], [4.722, 1.562, 12.382], [3.836, 0.393, 6.012], [2.869, 3.189, 7.243], [4.557, 5.777, 10.78], [0.127, 3.354, 7.546], [4.759, 0.154, 13.334], [7.943, 5.652, 5.964], [7.91, 9.407, 5.144], [10.438, 9.206, 9.675], [6.96, 10.434, 7.323], [3.667, 4.235, 14.325], [5.672, 6.67, 7.607], [6.789, 10.482, 5.703], [5.194, 10.15, 5.462], [2.577, 10.004, 9.598], [2.994, 6.092, 16.147], [5.534, 3.272, 6.369], [0.789, 6.902, 14.337], [0.074, 8.82, 5.667], [6.182, 8.06, 8.303], [6.534, 6.389, 6.276], [7.602, 4.289, 5.091], [2.514, 9.981, 5.76], [3.943, 3.288, 6.013], [1.755, 7.686, 10.485], [9.007, 8.393, 5.869], [4.226, 5.545, 15.225], [3.984, 0.674, 7.618], [2.973, 6.073, 6.181], [8.116, 2.613, 6.994], [3.692, 1.853, 5.258], [0.555, 2.83, 10.92], [2.819, 2.065, 9.797], [9.042, 3.619, 7.842], [3.614, 4.779, 5.359], [7.008, 1.477, 5.058], [1.322, 2.972, 13.956], [8.846, 6.849, 5.317], [2.692, 3.908, 11.826], [8.677, 3.16, 11.957], [8.65, 8.45, 7.468], [5.913, 5.393, 8.575], [3.503, 0.727, 9.165], [9.31, 1.09, 10.352], [9.49, 2.652, 10.659], [5.518, 1.73, 10.934], [5.728, 4.911, 10.159], [9.442, 5.642, 11.891], [5.503, 3.254, 10.368], [7.038, 2.917, 5.828], [7.692, 9.544, 9.773], [1.665, 5.462, 6.932], [6.972, 1.147, 11.295], [0.518, 6.061, 23.935], [3.692, 0.445, 14.569], [0.038, 2.493, 18.41], [8.158, 7.802, 21.927], [5.438, 0.807, 22.122], [8.732, 3.194, 17.528], [8.202, 2.55, 23.881], [1.625, 9.401, 19.482], [0.512, 2.561, 23.94], [2.616, 0.689, 19.735], [8.478, 7.876, 19.631], [1.477, 5.272, 17.184], [2.956, 7.882, 19.733], [0.511, 9.563, 23.942], [6.91, 4.301, 23.508], [5.204, 5.977, 18.324], [5.927, 4.235, 18.999], [9.99, 7.688, 13.778], [4.303, 9.266, 12.685], [4.061, 6.052, 20.169], [8.158, 4.299, 21.923], [8.202, 9.547, 23.887], [5.437, 4.306, 22.118], [1.66, 7.812, 23.513], [0.188, 0.809, 22.124], [0.329, 9.613, 17.625], [2.908, 7.818, 21.926], [9.248, 2.411, 20.205], [2.021, 9.222, 16.689], [8.158, 0.798, 21.928], [5.437, 7.81, 22.12], [9.36, 6.223, 20.312], [7.603, 1.541, 16.91], [0.185, 7.811, 22.126], [4.322, 2.557, 22.408], [6.908, 7.802, 23.511], [0.881, 3.331, 16.658], [6.538, 1.42, 18.968], [1.658, 0.811, 23.516], [8.207, 6.046, 23.882], [9.573, 2.556, 22.41], [3.311, 4.104, 18.105], [5.761, 2.555, 23.935], [2.954, 9.563, 23.886], [9.219, 0.697, 18.144], [4.12, 9.646, 20.256], [2.413, 4.146, 19.926], [5.514, 9.845, 18.499], [4.898, 2.681, 18.317], [5.856, 2.471, 16.575], [3.957, 2.575, 20.222], [8.199, 0.616, 19.909], [2.909, 4.309, 21.922], [2.959, 6.062, 23.877], [2.956, 2.564, 23.884], [9.575, 6.055, 22.409], [8.657, 9.758, 12.178], [9.511, 8.168, 17.977], [1.93, 6.538, 18.715], [9.571, 9.558, 22.413], [6.907, 0.802, 23.513], [1.333, 0.992, 17.973], [5.765, 6.055, 23.932], [4.326, 6.058, 22.404], [0.598, 4.424, 18.948], [0.187, 4.306, 22.124], [4.487, 8.031, 18.18], [6.976, 6.655, 18.82], [1.663, 4.309, 23.511], [4.321, 9.559, 22.411], [5.76, 9.554, 23.939], [2.908, 0.816, 21.929], [6.112, 2.819, 14.155], [8.24, 1.679, 15.077], [2.017, 7.94, 14.152], [4.009, 0.775, 18.198], [8.154, 4.482, 19.499], [1.456, 2.373, 20.039], [6.688, 10.11, 16.904], [9.893, 7.762, 11.352], [5.356, 5.32, 16.377], [6.979, 9.397, 19.737], [9.458, 9.585, 20.334], [3.741, 8.607, 15.462], [6.232, 0.084, 13.981], [10.32, 10.38, 15.778], [1.749, 1.234, 15.535], [0.349, 6.085, 15.715], [8.413, 9.802, 14.498], [3.45, 7.231, 12.028], [9.587, 3.854, 14.846]]}, "structure_after_r2SCAN": {"cell_angstrom": [10.5, 10.5, 29.0], "elements": "O O Si O O Si O O O O Si Si O Si O O Si Si Si O Si O O O Si Si O O O O Si Si O O O O Si O O O O O Si O Si Si O Si O O O O Si O O O O O O O O Si O Si Si Si O O Si O O O O O Hf O O O O O O Hf Hf Hf Hf O Hf Hf O O O O O O O Hf O Hf O O O O O O Hf O Hf Hf O O Hf O Hf O O O O O Hf Hf Hf O O Hf O O O Hf O O O Hf Hf O O Hf O O O O Hf Hf O O Sr O O O Pr O O Pr O O O Pr O O Pr O Pr Pr Sr", "tags": "1001110011011110011100101001010001101000000101000011000101100111111101012112212121111221111122222121122112221122212211111111222211122122121122221111111111111111111", "positions_angstrom": [[1.832, 4.386, 9.276], [4.109, 6.675, 7.187], [1.584, 4.051, 7.711], [7.748, 5.004, 13.552], [7.298, 5.47, 10.877], [2.002, 3.308, 10.458], [2.352, 7.379, 5.434], [8.678, 5.124, 7.328], [4.964, 0.935, 9.852], [8.877, 3.519, 9.422], [1.629, 8.667, 6.155], [8.309, 4.95, 12.05], [1.85, 5.912, 13.186], [1.535, 8.879, 9.352], [4.862, 7.058, 13.996], [1.655, 8.47, 7.781], [7.398, 9.168, 8.244], [2.553, 4.406, 13.177], [8.215, 0.166, 10.886], [4.85, 1.744, 12.385], [3.836, 0.393, 6.012], [2.869, 3.189, 7.243], [4.733, 5.986, 10.851], [0.127, 3.354, 7.546], [5.016, 0.346, 13.33], [7.943, 5.652, 5.964], [7.91, 9.407, 5.144], [10.587, 9.436, 9.673], [6.96, 10.434, 7.323], [3.991, 4.524, 14.075], [5.672, 6.67, 7.607], [6.789, 10.482, 5.703], [5.194, 10.15, 5.462], [2.859, 9.847, 9.643], [3.328, 6.372, 15.894], [5.534, 3.272, 6.369], [1.046, 7.142, 14.108], [0.074, 8.82, 5.667], [6.182, 8.06, 8.303], [6.534, 6.389, 6.276], [7.602, 4.289, 5.091], [2.514, 9.981, 5.76], [3.943, 3.288, 6.013], [1.699, 7.679, 10.471], [9.007, 8.393, 5.869], [4.571, 5.828, 14.974], [3.984, 0.674, 7.618], [2.973, 6.073, 6.181], [8.116, 2.613, 6.994], [3.692, 1.853, 5.258], [0.535, 2.998, 11.049], [2.61, 1.965, 9.772], [9.042, 3.619, 7.842], [3.614, 4.779, 5.359], [7.008, 1.477, 5.058], [1.58, 3.319, 13.807], [8.846, 6.849, 5.317], [2.893, 3.944, 11.664], [8.575, 3.275, 11.933], [8.65, 8.45, 7.468], [5.913, 5.393, 8.575], [3.522, 0.751, 9.168], [9.382, 1.164, 10.41], [9.49, 2.737, 10.699], [5.608, 1.9, 10.929], [5.858, 5.09, 10.203], [9.74, 5.61, 11.81], [5.68, 3.452, 10.505], [7.038, 2.917, 5.828], [7.761, 9.571, 9.756], [1.665, 5.462, 6.932], [7.02, 1.19, 11.231], [0.997, 6.464, 23.565], [3.981, 0.6, 14.605], [0.476, 2.793, 18.118], [8.637, 8.205, 21.556], [5.917, 1.21, 21.751], [9.154, 3.571, 17.173], [8.681, 2.953, 23.51], [2.01, 9.898, 19.49], [0.992, 2.964, 23.57], [3.128, 1.122, 19.424], [8.888, 8.239, 19.334], [1.833, 5.552, 16.958], [3.318, 8.338, 19.114], [0.99, 9.966, 23.571], [7.389, 4.704, 23.138], [5.735, 6.355, 18.058], [6.412, 4.577, 18.669], [10.214, 7.851, 13.527], [4.505, 9.538, 12.602], [4.589, 6.55, 19.77], [8.637, 4.702, 21.552], [8.681, 9.95, 23.516], [5.916, 4.71, 21.748], [2.139, 8.215, 23.142], [0.666, 1.212, 21.754], [0.791, 9.881, 17.57], [3.387, 8.221, 21.555], [9.67, 2.782, 19.863], [2.513, 8.839, 17.321], [8.637, 1.201, 21.558], [5.916, 8.213, 21.75], [9.856, 6.632, 19.966], [8.041, 1.914, 16.624], [0.664, 8.214, 21.755], [4.801, 2.96, 22.037], [7.388, 8.205, 23.14], [1.298, 3.642, 16.399], [6.974, 1.762, 18.603], [2.137, 1.214, 23.145], [8.686, 6.449, 23.511], [10.052, 2.959, 22.039], [3.644, 4.363, 17.782], [6.24, 2.958, 23.565], [3.432, 9.966, 23.515], [9.67, 1.077, 17.818], [4.605, 10.01, 19.841], [2.779, 4.562, 19.612], [5.997, 10.24, 18.144], [5.313, 3.087, 17.962], [6.301, 2.807, 16.224], [4.452, 2.922, 19.883], [8.614, 0.987, 19.573], [3.388, 4.712, 21.552], [3.438, 6.465, 23.506], [3.435, 2.968, 23.513], [10.054, 6.458, 22.038], [8.692, 9.772, 12.138], [9.828, 8.549, 17.628], [2.342, 6.623, 18.655], [10.05, 9.961, 22.042], [7.386, 1.205, 23.142], [1.823, 1.281, 17.657], [6.244, 6.458, 23.562], [4.804, 6.461, 22.033], [0.859, 4.753, 18.64], [0.666, 4.709, 21.754], [5.05, 8.406, 17.714], [7.515, 6.99, 18.477], [2.142, 4.712, 23.14], [4.8, 9.962, 22.04], [6.239, 9.958, 23.568], [3.387, 1.219, 21.558], [6.529, 2.972, 13.831], [8.795, 1.822, 14.818], [2.195, 8.258, 14.033], [4.482, 1.152, 17.822], [8.68, 4.86, 19.148], [1.896, 2.764, 19.696], [7.292, 10.415, 16.598], [9.869, 7.835, 11.189], [5.703, 5.629, 16.118], [7.409, 9.774, 19.437], [9.918, 9.977, 19.945], [3.901, 8.768, 15.371], [6.516, 0.291, 13.89], [11.013, 10.388, 15.622], [2.042, 1.596, 15.277], [0.646, 6.339, 15.486], [8.741, 9.967, 14.489], [3.59, 7.588, 11.89], [9.868, 4.223, 14.633]]}, "notes_on_the_results": {"known_limit": "Where our DFT code holds a lanthanide's 4f shell in the core, it uses pslibrary's PAW files with an added f projector. That projector was set by agreement with VASP, so a repeat in VASP isn't wholly independent. "}, "run_times": ["melt and quench of 2 cells with the learned potential PET-MAD, 64 runs (163 atoms): 2,326 to 5,967 s each on 4 vCPUs (AMD EPYC, Intel Xeon).", "r²SCAN relaxation in our DFT code, 128 runs (163 atoms): 181 to 1,067 s each on 16 vCPUs (AMD EPYC, Intel Xeon).", "HSE06 single point in our DFT code, 4 runs (163 atoms): 485 to 1,467 s each on 16 vCPUs (AMD EPYC, Intel Xeon)."]}